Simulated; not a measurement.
{"formula": "Zr3NiRhPdAl3", "space_group": "P-6", "property": "optical response and colour of a metal", "method": {"name": "r²SCAN", "program": "dft", "known_error": "In our tests on 21 metals, its reflectance near 633 nm missed the measured one by 4 percentage points in the median, but by 19 to 28 in copper, TiN and AuAl₂, and in an earlier test by 38 in VN."}, "notes": ["The spectrum is that of independent particles, without local fields or spin–orbit coupling. The free electrons' damping isn't calculated, but taken as 0.1 eV. The transitions between bands are smeared by 0.1 eV, and their lifetimes, which would smooth peaks and dips, are left out.", "A reflectance is a flat surface's at normal incidence, and the colour is that of its mirror reflection in daylight. They and ε are means over polarisations. The film is free-standing and has that mean ε, and the sunlight is AM1.5G. The sphere is far smaller than the wavelength, and a value for a range is a mean over photon energy. The dip is the lowest clear local minimum from 390 to 750 nm, and its place is only rough.", "The lowest plasmon is taken as the first energy at which ε₁ rises through zero with an ε₂ under 2, or under 5 if that zero is sharp. The strongest peak of energy loss can lie far higher. Over 8 eV ε₁ often grazes zero, so the plasmon can be many eV wide, and another zero could have counted. Its energy hasn't been tested against measurement."], "caution": "Some of these results are doubtful; see the notes after them.", "values": {"unscreened_plasma_energy_of_free_electrons_eV": 2.96, "least_unscreened_plasma_energy_over_polarisations_eV": 1.19, "polarisation_of_plasmon_and_onset": "along c", "lowest_plasmon_eV": 16.45, "interband_onset_eV": null, "reflectance_percent": {"450 nm": 53, "550 nm": 59, "633 nm": 57, "650 nm": 56}, "permittivity_at_633_nm": {"ε1": 5.9, "ε2": 29}, "dip_in_reflectance": {"wavelength_nm": 670, "reflectance_percent": 56}, "interband_ε2": {"0.5 eV": 20, "0.75 eV": 27, "1 eV": 37, "1.25 eV": 38, "1.5 eV": 30, "2 eV": 29, "3 eV": 15, "5 eV": 9.5}, "colour_CIELAB": {"L*": 81, "a*": -2, "b*": 5, "C*": 6}, "sunlight_absorbed_by_an_opaque_piece_percent": 42, "daylight_through_a_10_nm_film_percent": 17, "width_of_hyperbolic_range_eV": 0.4, "absorption_of_a_small_sphere_in_water_um2_per_um3": {"400 to 700 nm": 13, "700 to 1350 nm": 3.8}, "mean_interband_ε2_from_800_to_2500_nm": 32}, "structure": {"cell": {"a": 7.152, "c": 3.432}, "sites": [["Zr", "3j", 0.0091, 0.4053, 0], ["Ni", "1a", 0, 0, 0], ["Rh", "1d", "1/3", "2/3", 0.5], ["Pd", "1f", "2/3", "1/3", 0.5], ["Al", "3k", 0.2468, 0.2442, 0.5]], "relaxed_in": "r²SCAN", "starting_structure": "a calculated one from the Open Quantum Materials Database"}, "ground_state": {"method": "r²SCAN", "program": "dft", "energy_above_hull_meV_per_atom": 0, "magnetic_order": "none"}, "notes_on_the_results": {"notes": ["The free electrons' plasma energy is 2.96 eV (1.2 across c and 4.8 along c). The plasmon is given for light polarised along c, where the crystal conducts best. That polarisation's ε₁ first rises through zero at 0.92 eV, but with an ε₂ of 25 that is too damped to count as a plasmon. The lowest zero that is sharp, or has little loss, is the plasmon at 16.45 eV.", "Up to 8 eV, the mean ε₂ of the transitions between bands has a local peak of 42 at 1.1 eV. For light polarised along c, the ε₂ of the transitions between bands is already over 1 at 0.3 eV, the lowest energy that is looked at, so no onset is given. A clear window, in which it stays under 1 just above the plasmon, is looked for only where the plasmon lies under 5 eV.", "At 633 nm, depending on the polarisation, it reflects 58% across c and 54% along c, a contrast of 3 points by the unrounded values.", "The absorption of a small sphere of it in water has no strong, clear peak between 0.5 and 5 eV, but rises to 55 μm² per μm³ by 5 eV. The sphere's plasmon needs ε₁ near −3.5 and a small ε₂.", "From 0.3 eV, the lowest energy that is looked at, to 0.70 eV the crystal is hyperbolic: ε₁ is negative for one polarisation and positive for another, and in both larger in size than ε₂. The loss matters least at 0.56 eV, where ε is 45 + 20i across c and −56 + 27i along c. Its upper end is set by the negative ε₁, and just beyond it ε is −15 + 17i along c.", "Its free electrons move almost only along one direction. Such a metal often opens a gap by a Peierls distortion, which needs a larger cell or less symmetry than the relaxation allows."]}, "run_times": {"this_property": ["r²SCAN single point with independent-particle optics (9 atoms, 468 k-points, 127 bands, k·p interpolation between the k-points): 2.0 min on 4 vCPUs (AMD EPYC)."]}}